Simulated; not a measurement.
{"formula": "Ba4Au3Ge5", "space_group": "P-6m2", "property": "electric field gradients and quadrupole couplings", "method": {"name": "r²SCAN", "program": "dft", "known_error": "In our tests on 74 crystals, 83 quadrupole couplings of various elements lay typically 10% from the measured ones, and within 25% four times in five, though small ones can be far off."}, "notes": ["The gradients are for atoms at rest. Vzz is the tensor's principal value of largest size. A coupling is the size of eQVzz/h, for the isotope's tabulated quadrupole moment Q (Stone, IAEA, INDC(NDS)-0833, 2021). A site's number counts its element's sites in the structure's order. The gradients are calculated with harder PAW data than usual, which can change the gradients at elements other than Au by about a tenth.", "Spin–orbit coupling is left out, which can move the gradients at and beside Au. In our tests it moved some heavy elements' by next to nothing, and Bi's in Bi₂Se₃ by over half."], "caution": "The crystal's structure or ground state is in some doubt; see the notes after the results.", "values": {"sites": {"Ba1": {"Vzz_1e21_V_per_m2": -9.55, "asymmetry": 0.0, "isotope": "137Ba", "quadrupole_coupling_size_MHz": 54.5, "highest_NQR_line_MHz": 27.2}, "Ba2": {"Vzz_1e21_V_per_m2": -4.84, "asymmetry": 0.0, "isotope": "137Ba", "quadrupole_coupling_size_MHz": 27.6, "highest_NQR_line_MHz": 13.8}, "Ge1": {"Vzz_1e21_V_per_m2": -7.81, "asymmetry": 0.0, "isotope": "73Ge", "quadrupole_coupling_size_MHz": 37.0, "highest_NQR_line_MHz": 6.17}, "Ge2": {"Vzz_1e21_V_per_m2": -6.87, "asymmetry": 0.0, "isotope": "73Ge", "quadrupole_coupling_size_MHz": 32.5, "highest_NQR_line_MHz": 5.42}, "Ge3": {"Vzz_1e21_V_per_m2": -8.59, "asymmetry": 0.0, "isotope": "73Ge", "quadrupole_coupling_size_MHz": 40.7, "highest_NQR_line_MHz": 6.78}, "Ge4": {"Vzz_1e21_V_per_m2": -5.48, "asymmetry": 0.0, "isotope": "73Ge", "quadrupole_coupling_size_MHz": 26.0, "highest_NQR_line_MHz": 4.33}}}, "structure": {"cell": {"a": 4.464, "c": 19.692}, "sites": [["Ba", "2g", 0, 0, 0.1239], ["Ba", "2g", 0, 0, 0.371], ["Au", "1c", "1/3", "2/3", 0], ["Au", "2i", "2/3", "1/3", 0.2496], ["Ge", "1d", "1/3", "2/3", 0.5], ["Ge", "1e", "2/3", "1/3", 0], ["Ge", "1f", "2/3", "1/3", 0.5], ["Ge", "2h", "1/3", "2/3", 0.2491]], "relaxed_in": "r²SCAN", "starting_structure": "a calculated one, made by putting other elements into a structure from the Materials Project or the Crystallography Open Database and relaxing it with the learned potential PET-OMat"}, "ground_state": {"method": "r²SCAN", "program": "dft", "energy_above_hull_meV_per_atom": 69, "magnetic_order": "none"}, "notes_on_the_results": {"notes": ["By Löwdin's projections, Au1's d orbitals hold 9.60 electrons, and dxy + dx²−y² − (dxz + dyz)/2 − dz² is −0.08, with z along the axis of Vzz; Au2's d orbitals hold 9.60 electrons, and dxy + dx²−y² − (dxz + dyz)/2 − dz² is −0.08, with z along the axis of Vzz. These counts move charge from anions to cations, so they compare only between sites with like neighbours, and to about 0.03 electron. A positive imbalance makes Vzz more positive, but uneven p orbitals, which aren't counted, often outweigh it.", "At Ba1, Ba2, Ge1, Ge2, Ge3 and Ge4, a coarser mesh of k-points may change the gradient by up to a quarter, or by 0.04 × 10²¹ V/m² where it is small.", "The remaining notes are on the crystal's structure and ground state.", "No moments are counted, by the atomic spheres and the net moment, but the run that gives the ground state's energy is spin-polarised, which the real crystal may not be. Its spin density's absolute value adds up to 0.06 μB per atom. Other results here may be for a state without spin."]}, "run_times": {"this_property": ["r²SCAN single point with electric field gradients (12 atoms, 784 k-points, 800 eV cutoff): 61 s on 16 vCPUs (AMD EPYC).", "r²SCAN single point with electric field gradients (12 atoms, 363 k-points, 800 eV cutoff): 1.9 min on 4 vCPUs (AMD EPYC).", "r²SCAN single point (12 atoms, 363 k-points, spin-polarised): 70 s on 16 vCPUs (AMD EPYC).", "Together these used 42 vCPU-minutes."]}}